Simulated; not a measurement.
{"formula": "AgAlF5", "space_group": "Immm", "property": "electric field gradients and quadrupole couplings", "method": {"name": "r²SCAN", "program": "dft", "known_error": "In our tests on 74 crystals, none a known magnet or with a U, 83 quadrupole couplings lay typically 10% from the measured ones, but small ones can be far off, and in four salts with nearly degenerate d orbitals Fe's Mössbauer splittings were mostly 1.6 to 3 times too large."}, "notes": ["The gradients are for atoms at rest. Vzz is the tensor's principal value of largest size. A coupling is the size of eQVzz/h, for the isotope's tabulated quadrupole moment Q (Stone, IAEA, INDC(NDS)-0833, 2021). A site's number counts its element's sites in the structure's order.", "The gradients are those of the magnetic state, whose order, uneven filling of the orbitals or slight distortion can give a site a gradient or an asymmetry that the structure's symmetry forbids. Where it makes a site's atoms differ, the largest is given. An NQR line leaves out the hyperfine field of that order, which would split it.", "The remaining notes are on the crystal's structure and ground state.", "r²SCAN can choose the wrong magnetic order, or give one to a crystal that really has none."], "caution": "Some of these results are doubtful; see the notes after them.", "structure": {"cell": {"a": 3.649, "b": 6.439, "c": 7.669}, "sites": [["Ag", "2a", 0, 0, 0], ["Al", "2c", 0.5, 0.5, 0], ["F", "2d", 0.5, 0, 0.5], ["F", "4h", 0, 0.279, 0.5], ["F", "4i", 0, 0, 0.2656]], "relaxed_in": "r²SCAN", "starting_structure": "a calculated one from the Alexandria database"}, "values": {"sites": {"Ag": {"Vzz_1e21_V_per_m2": 24.0, "asymmetry": 0.16}, "Al": {"Vzz_1e21_V_per_m2": -0.96, "asymmetry": 0.94, "Vzz_axis": "along b (towards a neighbouring F)", "isotope": "27Al", "quadrupole_coupling_size_MHz": 3.41, "highest_NQR_line_MHz": 0.91}, "F1": {"Vzz_1e21_V_per_m2": 12.1, "asymmetry": 0.14}, "F2": {"Vzz_1e21_V_per_m2": -8.33, "asymmetry": 0.68}, "F3": {"Vzz_1e21_V_per_m2": 16.9, "asymmetry": 0.0}}}, "ground_state": {"method": "r²SCAN", "program": "dft", "energy_above_hull_meV_per_atom": 61, "magnetic_order": "antiferromagnetic"}, "notes_on_the_results": {"notes": ["By Löwdin's projections, Al's p orbital along the axis of Vzz holds 0.36 electrons, and the two across it 0.36 each on average. These counts move charge from anions to cations, so they compare only between sites with like neighbours, and to about 0.03 electron. In our tests an imbalance of under 0.2 electron followed the gradient poorly.", "Where the asymmetry is near 1, Vzz's sign and axis say little.", "The remaining notes are on the crystal's structure and ground state.", "Without a U, the gap in r²SCAN of a compound with moments on an open d shell can be several times too narrow."]}, "run_times": {"this_property": ["r²SCAN single point with electric field gradients (14 atoms, 250 k-points, spin-polarised): 9 s on 16 vCPUs (AMD EPYC).", "r²SCAN single point (14 atoms, 250 k-points, spin-polarised): 15 s on 16 vCPUs (AMD EPYC).", "Together these used 6.4 vCPU-minutes."]}}